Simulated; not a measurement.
{"formula": "Ti3Ta2Al3", "space_group": "Immm", "property": "orbital make-up of the electronic states", "method": {"name": "r²SCAN, with Löwdin's projections of the states", "program": "our DFT code", "known_error": "In our tests on 61 crystals, our DFT code and VASP agreed within 0.05 eV on a centre and 1 point on a share nine times in ten, but another choice of orbitals often changes a share by 10 to 60% of itself, and typically moves a centre by 0.1 eV, or by 0.3 for an early metal's d and 0.7 for a metal's p."}, "notes": ["Our DFT code projects the states on free atoms' orbitals, made orthogonal by Löwdin's method, and our own script averages over energy, so counts and shares are approximate.", "A shell's centre is the mean energy of the middle 80% of its filled states, over all its element's atoms, and its marks are the means around their 10% and 90% points. Its count includes its share of the bonds, so a formally empty shell has one too.", "Energies are from the Fermi level, and states are counted down to −17 eV. A shell may have gaps between its marks, so its centre is a mean and needn't be a level. Weight in a distant band can pull a mark far out, and the centre too.", "Densities of states are of both spins, and are converged to about 5%, except beside narrow peaks and in dips. Those at the Fermi level are averaged over about 0.1 eV, so beside a steep edge they take in its tail.", "The rest of the states lies in shells that aren't named, such as most elements' outer s, or in no orbital, as between the atoms. Most metals' empty p shells aren't projected on, so their neighbours' counts and shares take in part of that weight.", "These states are calculated without spin–orbit coupling, which would split Ta 5d.", "The remaining notes are on the crystal's structure and ground state.", "r²SCAN can give a metal moments that are too large, or that the real one lacks, and can choose the wrong order."], "caution": "The crystal's structure or ground state is in some doubt; see the notes after the results.", "values": {"filled_shells": {"Ti 3d": {"electrons_per_atom": 2.9, "centre_eV": -1.49, "lower_mark_eV": -3.9, "upper_mark_eV": -0.3}, "Ta 5d": {"electrons_per_atom": 4.1, "centre_eV": -2.1, "lower_mark_eV": -4.4, "upper_mark_eV": -0.6}, "Al 3p": {"electrons_per_atom": 2.4, "centre_eV": -2.96, "lower_mark_eV": -6.2, "upper_mark_eV": -0.9}}, "states_at_the_fermi_level_per_eV_per_atom": 0.7, "mean_states_per_eV_per_atom_in_ranges_from_the_fermi_level": {"−1.5 to 0 eV": 0.78, "−0.3 to 0 eV": 0.67, "0 to 0.3 eV": 0.79, "0 to 1.5 eV": 0.78}, "shares_at_the_fermi_level_percent": {"Ti 3d": 57, "Ta 5d": 27, "Al 3p": 10, "the rest": 6}, "states_at_the_fermi_level_per_eV_per_atom_of_its_element": {"Ti 3d": 1.06, "Ta 5d": 0.74, "Al 3p": 0.18}}, "structure": {"cell": {"a": 3.948, "b": 4.041, "c": 16.694}, "sites": [["Ti", "2a", 0, 0, 0], ["Ti", "4j", 0.5, 0, 0.1193], ["Ta", "4i", 0, 0, 0.2461], ["Al", "2c", 0.5, 0.5, 0], ["Al", "4j", 0.5, 0, 0.3754]], "relaxed_in": "r²SCAN", "starting_structure": "a calculated one from the Alexandria database"}, "ground_state": {"method": "r²SCAN", "program": "our DFT code", "energy_above_hull_meV_per_atom": 57, "magnetic_order": "antiferromagnetic", "kind_of_order_is_decided_in_this_method": false}, "notes_on_the_results": {"notes": ["Within 1.5 eV of the Fermi level the density of states, per eV and atom and averaged over about 0.1 eV, is highest (0.99) at the lower end of that range. Within 1.5 eV of the Fermi level it is lowest (0.59) at +1.00 eV.", "The remaining notes are on the crystal's structure and ground state.", "The magnetic order is undecided, since the lowest states are too close to rank with confidence."]}, "run_times": {"this_property": ["Our DFT code, r²SCAN single point with density of states (16 atoms, 405 k-points, 2,601-point k-mesh for the density of states, spin-polarised): 8.2 min on 16 vCPUs (AMD EPYC)."]}}